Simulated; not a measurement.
{"formula": "Ta2FePtSn2", "space_group": "I-42d", "property": "point defect", "of": {"defect": "Ge on Sn's site"}, "method": {"name": "HSE06 supercell at one k-point, with the atoms held where r²SCAN left them after a search in PBEsol, and corrected for its size", "program": "VASP 6.6.1, with our DFT code for the band gap and the permittivities, and pydefect 0.10.1 for the correction"}, "notes": ["Charges from +2 to −2 were calculated, in a supercell of 60 atoms whose images lie 11.4 Å apart. There, at one mean-value k-point, away from Γ, VASP relaxed 15 defect structures with PBEsol, and then, with r²SCAN, the best at each charge that the defect held. A relaxation stops, often at its first step in the second functional, once it is predicted to gain under 4 meV more in the first or 8 meV in the second, and that gain is counted. One that runs out of steps may have up to 50 meV left. The size correction (after Kumagai and Oba) uses a static permittivity of 31 to 32 by axis.", "An electron that might trap itself beside it wasn't sought. Only the nearest neighbours are listed, so longer bonds may be left out.", "HSE06 may make the gap of a non-magnetic compound of Fe far too wide, as it does pyrite's by over 1 eV, so levels may lie nearer one edge or both than is given.", "The remaining notes are on the crystal's structure and ground state.", "r²SCAN puts the magnetic metals Cr, Fe and Co too low in energy beside many of their compounds, so one that has been made can seem unstable, most of all where that element is among its competing phases.", "In an intermetallic compound, boride, carbide or silicide of a transition metal, the gap in r²SCAN can be too wide as well as too narrow."], "caution": "The crystal's structure or ground state is in some doubt; see the notes after the results.", "structure": {"cell": {"a": 6.107, "c": 12.094}, "sites": [["Ta", "8d", 0.2348, 0.25, 0.125], ["Fe", "4a", 0, 0, 0], ["Pt", "4b", 0, 0, 0.5], ["Sn", "8d", 0.7638, 0.25, 0.125]], "relaxed_in": "r²SCAN", "starting_structure": "a calculated one from the Open Quantum Materials Database"}, "values": {"host_band_gap_eV": 1.4, "stable_charges": [0], "transition_levels": []}, "ground_state": {"method": "r²SCAN", "program": "our DFT code", "energy_above_hull_meV_per_atom": 9, "magnetic_order": "none"}, "notes_on_the_results": {"notes": ["VASP then ran HSE06 on one of the defect's structures and on the perfect cell, with the atoms held. Those are the states that were stable in r²SCAN or might become so, and the hybrid hasn't tested any other charge. The valence-band top is the perfect cell's highest level, moved by r²SCAN's step from its k-point to the true top, and the gap of 1.4 eV is HSE06's by our DFT code. These values leave out spin–orbit coupling, which narrows the ground state's gap by 0.05 eV.", "The defect is neutral at every Fermi level, with no level found in the gap. No positive state was found to be stable in the gap. No negative state was found to be stable in the gap.", "Counting from the valence-band top, the study from r²SCAN's energies, in the same gap, has no level in the gap.", "At a charge of 0, it has 2 Fe at 2.50 Å, 2 Pt at 2.63 Å and 5 Ta at 2.79 to 3.01 Å, where Sn had 2 Fe at 2.59 Å, 2 Pt at 2.69 Å and 5 Ta at 2.88 to 3.05 Å.", "The remaining notes are on the crystal's structure and ground state.", "The crystal lies 9 meV per atom above another structure of this formula, one from our own calculations in space group R3m."], "on_the_method": {"known_error": "This sort of defect wasn't checked systematically, but donors' levels deeper than 0.1 eV were 0.3 eV from measured ones on average, and anion vacancies' 0.5 eV."}}, "run_times": {"this_property": ["Our DFT code, r²SCAN single point (12 atoms, 75 k-points): 12 s on 4 vCPUs (AMD EPYC).", "Our DFT code, HSE06 single point with band energies (12 atoms, 75 k-points, bands at 3 k-points): 88 s on 16 vCPUs (AMD EPYC).", "Our DFT code, r²SCAN single point with band energies (12 atoms, 75 k-points, bands at 4 k-points): 9 s on 4 vCPUs (AMD EPYC).", "Our DFT code, r²SCAN DFPT Γ-point phonons, permittivity and Born charges with their ground state (12 atoms, 5×5×5 k-mesh, further k-points of its own for the field's response): 99 s on 16 vCPUs (AMD EPYC).", "pydefect, finite-size charge corrections, 12 runs: 2 to 3 s each on 4 vCPUs, summing to 26 s.", "Its runs, timed or not, include those on the perfect crystal, and the semilocal search for the defect's structures."]}}